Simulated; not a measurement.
{"formula": "KNaC2", "space_group": "Pnma", "property": "relaxed structure and formation energy", "method": {"name": "r²SCAN", "program": "dft", "known_error": "On alloys and other crystals with few anions or none in our tests, it missed measured formation enthalpies by 0.05 eV per atom and volumes by 1.5% on average. Its competing phases and elements may have used any of our builds. Put on one zero, their energies agreed within 0.13 meV per atom in nine of ten, but about one magnetic run in fifty ended in another state."}, "notes": ["A learned potential took the relaxation's first steps, and DFT finished it. No distortion of lower symmetry was looked for, except any that an order of spins or orbitals brings, so the crystal may be unstable against one.", "The hull is built from a list of measured and predicted phases of these elements, in the same method. Most of those were relaxed by a learned potential and then loosely by DFT, which in a few left the potential's cell as it was.", "The formation energy is relative to bcc K, bcc Na and graphite.", "Our list of phases has no other structure of this formula, so none was compared.", "The gap in r²SCAN is typically 20 to 30% too narrow, by our tests."], "structure": {"cell": {"a": 7.358, "b": 5.472, "c": 7.597}, "sites": [["K", "4c", 0.0033, 0.25, 0.1918], ["Na", "4c", 0.1406, 0.25, 0.5987], ["C", "8d", 0.2155, 0.6352, 0.4112]], "relaxed_in": "r²SCAN", "before_relaxation": {"source": "a calculated one from the Materials Cloud three-dimensional crystals database, as copied in the data set Massive Atomic Diversity", "space_group": "Pnma", "cell": {"a": 7.292, "b": 5.438, "c": 7.603}, "sites": [["K", "4c", 0.0056, 0.25, 0.1906], ["Na", "4c", 0.1415, 0.25, 0.5973], ["C", "8d", 0.217, 0.6338, 0.4099]]}}, "values": {"formation_energy_eV_per_atom": 0.102, "energy_above_hull_meV_per_atom": 133, "cohesive_energy_eV_per_atom": 4.19, "band_gap_eV": 4.45, "gap_is_direct": false, "least_direct_gap_eV": 4.58, "density_g_per_cm3": 1.87, "volume_Å3_per_atom": 19.12, "magnetic_order": "none", "dimensions_of_bonding": 3, "is_polar": false, "nearest_neighbours_Å": {"C–C": 1.26, "Na–C": 2.6, "K–C": 3.04}, "neighbours": {"K": "8 C at 3.04 to 3.48 Å and 4 Na (1 at 3.25, 2 at 3.34 and 1 at 3.46 Å) [4 more C at 4.05 to 4.07 Å]", "Na": "6 C (2 at 2.60, 2 at 2.67 and 2 at 2.70 Å)", "C": "1 C at 1.26 Å, 3 Na (1 at 2.60, 1 at 2.67 and 1 at 2.70 Å) and 4 K at 3.04 to 3.48 Å"}, "shortest_distances_of_other_pairs_Å": {"Na–Na": 3.74, "K–K": 3.78}, "lowest_mixture_of_other_formulas": [{"formula": "KC8", "space_group": "Fddd", "share_of_atoms": 0.562, "formation_energy_eV_per_atom": -0.052, "structure_is_from": "the Materials Project"}, {"formula": "KNa2", "space_group": "P6_3/mmc", "share_of_atoms": 0.375, "formation_energy_eV_per_atom": -0.003, "structure_is_from": "the Materials Project"}, {"formula": "K", "share_of_atoms": 0.062}], "energy_above_that_mixture_meV_per_atom": 133}, "notes_on_the_results": {"notes": ["Through its 6 C, Na shares edges with 4 Na, and corners with 4 Na (Na–C–Na 139°). That count leaves out K.", "No moments survive from a start with parallel spins.", "The band gap is indirect, from a point near k = (0, 0.4, 0) to Γ. The least direct gap lies at a point near k = (0, 0.43, 0.18). Here k is in the reciprocal axes of the conventional cell."]}, "run_times": {"relaxation_and_ground_state": ["r²SCAN single point, 2 runs (16 atoms): 8 s (45 k-points, spin-polarised) and 11 s (128 k-points) on 4 vCPUs.", "r²SCAN relaxation (16 atoms, 45 k-points, 5 steps): 22 s on 4 vCPUs (Intel Xeon Platinum 8259CL).", "r²SCAN single point with band energies (16 atoms, 45 k-points, bands at 56 k-points): 6 s on 16 vCPUs (Intel Xeon Platinum 8488C).", "r²SCAN single point with band energies, 3 runs (16 atoms, 45 k-points): from 8 s (bands at 22 k-points) to 13 s (bands at 10 k-points) on 4 vCPUs, summing to 31 s.", "Together these used 6.4 vCPU-minutes."]}}